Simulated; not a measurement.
{"material": "amorphous SiO₂/largely crystalline HfO₂ with an oxide layer of 50% Al and 50% P", "family": "dipole layers between amorphous silica and largely crystalline hafnia", "design": {"dopant": "P", "codopant": "Al", "share": 50}, "added_cations_1e14_per_cm2": {"Al": 3.63, "P": 3.63}, "method": "Learned potentials made this structure. NEP89 quenched the two films, and PET-MAD relaxed them, and then, with every mass set to 25 u, melted the middle of the stack at 5000 K, held it at 3200 K for 4.5 ps, cooled it to 1400 K in 9 ps and then to 100 K, and relaxed it. r²SCAN at 500 eV (PAW, Γ point, dipole correction) then relaxed it for up to 12 steps, towards 0.12 eV/Å. Atoms tagged 0 stayed where the potentials put them, and those tagged 2 moved as one body. The undoped stacks' and crystalline oxides' values were calculated beforehand in the DFT code, with the same PAW files. A threshold shift is the vacuum step of a blank, which is the same stack with a layer of HfO₂, less this stack's. In trials with P alone, no chain of bonds joined the silica to the hafnia in 3 of 16 cells. The shift of such a cell is that of two separate faces with the oxide between them, and not of a bonded gate stack.", "check_against_measurements": "This method missed its check: for six elements, differences between mean shifts were 0.32 V off, where 0.25 was allowed and predicting no change gives 0.44. That supports a large change's direction, and not its size. The other quantities are unchecked. Measured with Al alone, in other stacks: +40 mV for each 10¹⁴/cm² (Suarez-Segovia et al., IEEE Electron Device Letters), and +0.12 V for 0.56 nm of its oxide (Zheng et al., IEEE Transactions on Electron Devices, 2022). No measured shift was compared for P.", "limits": "There is no silicon channel, gate metal or fixed charge, and the layer was put at the interface by hand. The potentials have no explicit long-range electrostatics. PET-MAD's energies favour large dipoles more than r²SCAN's do, so it probably exaggerates differences between layers. The slab's free faces can set its gap. The melt's height is fixed by an assumed volume for each oxide, which the added thickness mostly repeats.", "note": "This is one small glass. Its step scatters from glass to glass by 0.6 to 1.2 V, depending on the layer, so only the mean of many is a prediction. A state's shares are as the DFT code divides it among the atoms, and another division would give other shares.", "zero_of_the_shifts": "The blank only adds HfO₂ to HfO₂, which should shift nothing, yet its vacuum step lies 0.26 ± 0.05 V from that of the stack with no layer, for an unknown cause. So the zero of these shifts is unsure by about that much, and those from the blank were mostly more negative than the measured ones. This layer's mean shift is negative from the blank and positive from the stack with no layer, so the calculation doesn't show which way it moves a threshold.", "threshold_shift_of_all_cells_V": {"mean": -0.025, "standard_error": 0.11, "cells": 124, "mean_from_the_stack_with_no_layer": 0.246}, "r2SCAN": {"vacuum_step_hafnia_less_silica_eV": -3.324, "slab_gap_eV": 2.816, "highest_filled_state_shares": {"O": 0.95, "Si": 0.04, "Hf": 0.0, "P": 0.0, "Al": 0.01}, "lowest_empty_state_shares": {"O": 0.39, "Si": 0.0, "Hf": 0.6, "P": 0.0, "Al": 0.0}, "threshold_shift_V": 1.973, "largest_force_left_eV_per_angstrom": 0.171, "dopants": {"Al": {"effective_coordination_number": 3.9, "oxygen_bond_angstrom": 1.764, "share_of_its_oxygens_on_Si": 0.38, "share_of_its_oxygens_on_Hf": 0.31}, "P": {"effective_coordination_number": 3.96, "oxygen_bond_angstrom": 1.537, "share_of_its_oxygens_on_Si": 0.25, "share_of_its_oxygens_on_Hf": 0.38}}, "Si_O_Si_bridges": 42, "oxygens_on_one_Si": 12, "O_O_bonds": 0}, "structure_from_the_learned_potentials": {"cell_angstrom": [10.5, 10.5, 29.0], "elements": "O O O O Si O O Si O Si O Si O O O O O Si Si O O Si Si Si O Si O O O Si O O O Si Si O O O Si O Si O O Si O Si O O Si O O O O O Si O O O O O O Si O Si Si O O O Si O O Si O O Hf O O O O O Hf O Hf Hf O O O Hf Hf O Hf Hf O O Hf Hf O O O O O O O O O Hf O O Hf Hf O O O O O O O Hf O O O Hf Hf Hf O Hf Hf O O O Hf O O O Hf O O O Hf O Hf O Hf O O O P O Al Al O O P O O O Al O P O O Al O O O O P O", "tags": "111010101100111010101010011111110101000001110000000000011001110011110001112212122212112122222111111122121221212212112121112111222212211221112122111111111111111111111111", "positions_angstrom": [[2.611, 5.664, 11.546], [7.885, 8.246, 9.6], [1.629, 2.892, 11.991], [5.884, 2.443, 5.366], [2.575, 1.716, 11.35], [0.564, 1.267, 5.28], [7.591, 1.554, 16.505], [8.22, 1.629, 8.166], [8.882, 5.92, 9.033], [2.418, 6.567, 12.884], [4.979, 0.571, 7.131], [3.121, 4.092, 7.548], [9.72, 9.283, 14.87], [0.644, 9.326, 9.493], [9.585, 10.063, 11.223], [8.508, 2.124, 5.126], [9.421, 2.518, 11.983], [9.2, 8.319, 5.743], [1.722, 8.405, 8.817], [8.0, 7.351, 5.137], [5.488, 0.756, 9.798], [5.835, 0.018, 8.384], [8.054, 2.784, 11.107], [1.862, 1.843, 8.643], [3.276, 1.653, 5.497], [4.415, 8.02, 8.804], [8.326, 2.069, 9.687], [3.233, 4.826, 8.997], [10.456, 4.629, 10.751], [2.988, 6.043, 10.022], [7.908, 4.401, 10.996], [1.747, 6.93, 9.478], [7.012, 6.582, 7.414], [9.07, 5.536, 10.593], [3.934, 6.487, 6.035], [3.194, 9.059, 9.046], [9.583, 1.3, 7.362], [5.411, 6.386, 5.341], [4.66, 1.943, 6.315], [0.157, 7.94, 5.094], [6.974, 6.236, 5.812], [1.723, 0.33, 11.506], [2.977, 2.012, 9.783], [0.161, 3.574, 11.954], [1.915, 0.639, 7.551], [9.534, 1.0, 5.759], [1.792, 3.168, 7.68], [2.84, 7.321, 5.176], [8.152, 7.243, 8.374], [7.395, 0.229, 7.978], [2.162, 9.77, 5.29], [4.149, 7.168, 7.477], [7.429, 4.682, 5.494], [3.195, 5.057, 6.26], [1.643, 8.293, 5.673], [3.782, 7.221, 13.301], [4.365, 6.949, 10.022], [9.048, 9.944, 5.492], [7.467, 2.858, 7.408], [9.108, 6.851, 11.511], [8.15, 0.77, 19.067], [8.664, 1.4, 17.653], [4.41, 3.12, 7.404], [1.981, 0.748, 5.906], [5.48, 1.073, 11.388], [0.545, 1.446, 9.583], [5.682, 8.937, 8.549], [4.074, 1.665, 11.976], [7.337, 3.072, 5.799], [9.196, 7.953, 7.346], [1.437, 8.235, 7.27], [0.419, 0.06, 10.51], [5.488, 0.799, 18.036], [0.812, 8.535, 20.172], [2.295, 0.581, 23.479], [0.543, 6.98, 23.903], [7.292, 8.915, 20.179], [2.299, 9.828, 21.894], [9.237, 8.205, 18.95], [5.796, 9.835, 21.891], [9.294, 0.582, 23.477], [5.796, 7.308, 22.092], [9.44, 9.956, 19.851], [5.795, 0.585, 23.475], [4.149, 5.904, 19.893], [7.597, 3.515, 20.293], [5.795, 2.058, 22.085], [9.415, 4.384, 19.793], [7.547, 8.422, 22.375], [7.546, 4.54, 23.848], [5.795, 5.835, 23.48], [0.547, 3.168, 22.377], [4.047, 4.539, 23.851], [2.268, 6.385, 18.257], [7.376, 7.614, 18.483], [2.288, 4.698, 19.75], [5.751, 3.639, 18.303], [5.821, 6.171, 17.895], [3.792, 0.781, 19.821], [3.943, 7.822, 16.211], [0.546, 4.538, 23.848], [9.296, 7.303, 22.082], [0.576, 3.368, 20.269], [7.549, 6.982, 23.902], [5.663, 8.682, 18.236], [7.546, 3.172, 22.374], [2.296, 7.301, 22.088], [1.95, 9.007, 15.285], [4.044, 8.42, 22.378], [0.399, 7.075, 18.598], [7.546, 9.79, 23.85], [0.544, 9.787, 23.845], [2.581, 3.461, 18.205], [2.296, 2.051, 22.087], [5.023, 2.714, 16.014], [9.388, 2.856, 17.894], [4.044, 6.98, 23.907], [6.0, 4.872, 19.838], [9.297, 2.054, 22.087], [6.702, 0.293, 14.263], [3.998, 8.668, 20.129], [4.092, 7.289, 18.453], [4.045, 3.171, 22.376], [5.784, 0.942, 15.999], [10.392, 4.472, 13.327], [2.209, 10.036, 19.793], [2.295, 5.831, 23.48], [5.795, 4.586, 21.893], [4.045, 1.731, 23.903], [4.047, 9.789, 23.852], [4.183, 2.409, 18.558], [7.545, 1.732, 23.9], [9.293, 9.831, 21.892], [9.683, 5.491, 17.982], [5.568, 10.058, 19.675], [9.297, 4.58, 21.89], [0.546, 1.729, 23.906], [0.49, 5.81, 20.118], [6.032, 4.482, 16.396], [9.646, 0.091, 17.105], [9.295, 5.834, 23.474], [0.568, 0.545, 19.566], [0.547, 8.417, 22.374], [2.298, 4.58, 21.895], [5.332, 5.699, 15.123], [8.054, 8.632, 16.706], [0.556, 5.178, 14.522], [6.716, 2.076, 11.73], [4.803, 7.234, 14.642], [0.568, 8.167, 14.447], [0.394, 4.242, 15.718], [5.863, 8.537, 14.226], [3.092, 9.151, 16.254], [0.082, 8.278, 16.886], [7.649, 6.042, 19.743], [3.962, 10.345, 15.918], [9.454, 4.248, 16.738], [2.704, 9.176, 17.796], [6.511, 9.586, 13.327], [5.577, 10.119, 12.178], [7.699, 8.983, 12.633], [8.643, 8.532, 11.162], [7.909, 4.485, 16.04], [4.091, 3.418, 20.296], [2.029, 5.424, 14.108], [1.244, 7.667, 12.924], [9.449, 9.186, 16.376], [10.424, 6.519, 14.883]]}, "structure_after_r2SCAN": {"cell_angstrom": [10.5, 10.5, 29.0], "elements": "O O O O Si O O Si O Si O Si O O O O O Si Si O O Si Si Si O Si O O O Si O O O Si Si O O O Si O Si O O Si O Si O O Si O O O O O Si O O O O O O Si O Si Si O O O Si O O Si O O Hf O O O O O Hf O Hf Hf O O O Hf Hf O Hf Hf O O Hf Hf O O O O O O O O O Hf O O Hf Hf O O O O O O O Hf O O O Hf Hf Hf O Hf Hf O O O Hf O O O Hf O O O Hf O Hf O Hf O O O P O Al Al O O P O O O Al O P O O Al O O O O P O", "tags": "111010101100111010101010011111110101000001110000000000011001110011110001112212122212112122222111111122121221212212112121112111222212211221112122111111111111111111111111", "positions_angstrom": [[2.927, 5.485, 11.506], [7.89, 8.209, 9.628], [1.711, 2.808, 11.969], [5.884, 2.443, 5.366], [2.653, 1.641, 11.317], [0.564, 1.267, 5.28], [8.548, 1.048, 16.612], [8.22, 1.629, 8.166], [8.939, 5.92, 9.003], [3.078, 6.125, 12.971], [4.979, 0.571, 7.131], [3.121, 4.092, 7.548], [10.611, 8.974, 15.069], [0.658, 9.275, 9.501], [9.626, 10.071, 11.22], [8.508, 2.124, 5.126], [9.475, 2.545, 12.008], [9.2, 8.319, 5.743], [1.758, 8.375, 8.817], [8.0, 7.351, 5.137], [5.541, 0.715, 9.835], [5.835, 0.018, 8.384], [8.127, 2.818, 11.1], [1.862, 1.843, 8.643], [3.276, 1.653, 5.497], [4.449, 8.03, 8.783], [8.361, 2.082, 9.688], [3.293, 4.822, 8.973], [10.573, 4.59, 10.747], [3.11, 6.026, 10.003], [8.019, 4.437, 10.995], [1.835, 6.918, 9.54], [7.012, 6.582, 7.414], [9.21, 5.53, 10.548], [3.934, 6.487, 6.035], [3.22, 9.055, 9.039], [9.583, 1.3, 7.362], [5.411, 6.386, 5.341], [4.66, 1.943, 6.315], [0.157, 7.94, 5.094], [6.974, 6.236, 5.812], [1.798, 0.259, 11.464], [3.017, 1.971, 9.754], [0.269, 3.53, 11.945], [1.915, 0.639, 7.551], [9.534, 1.0, 5.759], [1.792, 3.168, 7.68], [2.84, 7.321, 5.176], [8.152, 7.243, 8.374], [7.395, 0.229, 7.978], [2.162, 9.77, 5.29], [4.149, 7.168, 7.477], [7.429, 4.682, 5.494], [3.195, 5.057, 6.26], [1.643, 8.293, 5.673], [4.555, 6.393, 13.424], [4.458, 6.967, 10.004], [9.048, 9.944, 5.492], [7.467, 2.858, 7.408], [9.362, 6.852, 11.444], [9.078, 0.355, 19.248], [9.573, 0.978, 17.818], [4.41, 3.12, 7.404], [1.981, 0.748, 5.906], [5.581, 1.079, 11.405], [0.565, 1.434, 9.599], [5.713, 8.936, 8.52], [4.141, 1.585, 11.973], [7.337, 3.072, 5.799], [9.196, 7.953, 7.346], [1.437, 8.235, 7.27], [0.465, 0.034, 10.493], [6.498, 0.475, 18.233], [1.787, 8.177, 20.347], [3.302, 0.216, 23.648], [1.55, 6.615, 24.073], [8.294, 8.518, 20.355], [3.306, 9.463, 22.064], [10.225, 7.804, 19.105], [6.803, 9.47, 22.061], [10.302, 0.218, 23.646], [6.803, 6.944, 22.262], [10.443, 9.564, 20.004], [6.802, 0.22, 23.645], [5.142, 5.561, 20.093], [8.592, 3.135, 20.472], [6.802, 1.694, 22.255], [10.404, 3.999, 19.949], [8.554, 8.057, 22.544], [8.553, 4.175, 24.018], [6.802, 5.47, 23.65], [1.554, 2.803, 22.546], [5.054, 4.174, 24.021], [3.257, 6.011, 18.457], [8.344, 7.255, 18.656], [3.283, 4.349, 19.921], [6.734, 3.306, 18.482], [6.763, 5.834, 18.098], [4.775, 0.422, 19.974], [4.822, 7.489, 16.383], [1.553, 4.173, 24.018], [10.303, 6.938, 22.252], [1.576, 3.004, 20.438], [8.556, 6.617, 24.072], [6.635, 8.34, 18.423], [8.554, 2.807, 22.544], [3.303, 6.936, 22.258], [2.86, 8.742, 15.508], [5.052, 8.055, 22.548], [1.379, 6.677, 18.751], [8.553, 9.425, 24.02], [1.551, 9.422, 24.015], [3.576, 3.147, 18.37], [3.303, 1.686, 22.257], [5.898, 2.411, 16.282], [10.298, 2.43, 18.043], [5.051, 6.616, 24.076], [6.991, 4.508, 20.01], [10.304, 1.689, 22.257], [7.188, 0.12, 14.284], [4.992, 8.32, 20.321], [5.056, 6.954, 18.655], [5.052, 2.806, 22.546], [6.661, 0.645, 16.166], [10.685, 4.396, 13.378], [3.198, 9.685, 19.978], [3.302, 5.466, 23.65], [6.802, 4.222, 22.063], [5.052, 1.366, 24.072], [5.054, 9.424, 24.022], [5.17, 2.07, 18.706], [8.552, 1.367, 24.07], [10.3, 9.466, 22.062], [10.751, 5.043, 18.117], [6.58, 9.726, 19.838], [10.304, 4.216, 22.06], [1.553, 1.364, 24.076], [1.456, 5.454, 20.293], [6.894, 4.238, 16.568], [10.604, -0.328, 17.367], [10.302, 5.469, 23.644], [1.55, 0.184, 19.767], [1.554, 8.052, 22.544], [3.305, 4.215, 22.065], [6.388, 5.57, 15.318], [8.979, 8.268, 16.899], [1.119, 4.806, 14.528], [6.775, 2.134, 11.737], [5.534, 6.903, 14.698], [1.461, 7.811, 14.757], [1.037, 3.748, 15.632], [6.007, 8.505, 14.203], [4.0, 8.827, 16.481], [1.009, 7.869, 17.002], [8.673, 5.637, 19.853], [4.844, 10.065, 16.269], [10.341, 3.82, 16.895], [3.605, 8.778, 18.027], [6.751, 9.5, 13.311], [5.809, 10.179, 12.273], [7.84, 8.782, 12.591], [8.795, 8.489, 11.103], [8.758, 4.131, 16.34], [5.092, 3.054, 20.464], [2.564, 4.874, 14.006], [2.113, 7.378, 13.23], [10.37, 8.817, 16.563], [11.231, 6.165, 15.109]]}, "run_times": ["melt and quench of 2 cells with the learned potential PET-MAD, 64 runs (168 atoms): 2,604 to 7,128 s each on 4 vCPUs (AMD EPYC, Intel Xeon).", "r²SCAN relaxation, 127 runs (168 atoms): 114 to 1,436 s each on 16 vCPUs (AMD EPYC, Intel Xeon).", "HSE06 single point, 4 runs (168 atoms): 409 to 771 s each on 16 vCPUs (AMD EPYC, Intel Xeon)."]}